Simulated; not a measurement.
{"formula": "Ag5Al", "space_group": "Pmmn", "property": "optical response and colour of a metal", "method": {"name": "r²SCAN", "program": "dft", "known_error": "In our tests on 21 metals, its reflectance near 633 nm missed the measured one by 4 percentage points in the median, but by 19 to 28 in copper, TiN and AuAl₂, and in an earlier test by 38 in VN."}, "notes": ["The spectrum is that of independent particles, without local fields or spin–orbit coupling. The free electrons' damping isn't calculated, but taken as 0.1 eV. The transitions between bands are smeared by 0.1 eV, and their lifetimes, which would smooth peaks and dips, are left out.", "A reflectance is a flat surface's at normal incidence, and the colour is that of its mirror reflection in daylight. They and ε are means over polarisations. The film is free-standing and has that mean ε, and the sunlight is AM1.5G. The sphere is far smaller than the wavelength, and a value for a range is a mean over photon energy.", "r²SCAN puts the filled d bands of Ag too high, so any transitions from them begin too low, in a true metal by some tenths of an eV.", "The lowest plasmon is taken as the first energy at which ε₁ rises through zero with an ε₂ under 2, or under 5 if that zero is sharp."], "values": {"unscreened_plasma_energy_of_free_electrons_eV": 7.8, "least_unscreened_plasma_energy_over_polarisations_eV": 7.42, "polarisation_of_plasmon_and_onset": "along a", "lowest_plasmon_eV": null, "interband_onset_eV": null, "reflectance_percent": {"450 nm": 62, "550 nm": 75, "633 nm": 87, "650 nm": 89}, "permittivity_at_633_nm": {"ε1": -15, "ε2": 4.3}, "interband_ε2": {"0.5 eV": 82, "0.75 eV": 33, "1 eV": 16, "1.25 eV": 8.4, "1.5 eV": 5.0, "2 eV": 3.7, "3 eV": 5.5, "5 eV": 3.6}, "plasmonic_quality_−ε1/ε2_at_633_nm": 3.5, "colour_CIELAB": {"L*": 90, "a*": 4, "b*": 11, "C*": 12}, "sunlight_absorbed_by_an_opaque_piece_percent": 16, "daylight_through_a_10_nm_film_percent": 46, "width_of_hyperbolic_range_eV": 0.0, "absorption_of_a_small_sphere_in_water_um2_per_um3": {"400 to 700 nm": 27, "700 to 1350 nm": 0.99}, "mean_interband_ε2_from_800_to_2500_nm": 23}, "structure": {"origin_choice": 2, "cell": {"a": 4.051, "b": 8.653, "c": 5.775}, "sites": [["Ag", "2a", 0.25, 0.25, 0.1268], ["Ag", "4e", 0.25, 0.5836, 0.6217], ["Ag", "4e", 0.25, 0.5872, 0.1284], ["Al", "2a", 0.25, 0.25, 0.6225]], "relaxed_in": "r²SCAN", "starting_structure": "a calculated one from the Alexandria database"}, "ground_state": {"method": "r²SCAN", "program": "dft", "energy_above_hull_meV_per_atom": 30, "magnetic_order": "none"}, "notes_on_the_results": {"notes": ["The free electrons' plasma energy is 7.80 eV (8.4 along a, 7.5 along b and 7.4 along c). The plasmon is given for light polarised along a, where the crystal conducts best. That polarisation's ε₁ first rises through zero at 7.42 eV, but with an ε₂ of 2.4 that is too damped to count as a plasmon. With such a loss a zero counts only if its width is under a fifth of its energy, and this one's width is 6.20 eV. That polarisation has no plasmon up to 23 eV.", "Up to 8 eV, the mean ε₂ of the transitions between bands has a local peak of 6.2 at 2.7 eV. For light polarised along a, the ε₂ of the transitions between bands is already over 1 at 0.3 eV, the lowest energy that is looked at, so no onset is given.", "At 633 nm, depending on the polarisation, it reflects 90% along a, 84% along b and 88% along c, a contrast of 6 points.", "The absorption of a small sphere of it in water has no strong, clear peak between 0.5 and 5 eV, but rises to 115 μm² per μm³ by 5 eV. The sphere's plasmon needs ε₁ near −3.5 and a small ε₂.", "From 6.96 eV to 7.42 eV, ε₁ is negative for one polarisation and positive for another. But to count as hyperbolic it has to be larger in size than ε₂ in both, and no such range is 0.05 eV wide. Within that stretch it comes nearest at 7.28 eV, where ε is −0.06 + 2.5i along a, 0.08 + 2.5i along b and 0.10 + 2.4i along c."]}, "run_times": {"this_property": ["r²SCAN single point with independent-particle optics (12 atoms, 288 k-points, 144-point k-mesh for the optics, 163 bands, k·p interpolation between the k-points): 3.2 min on 4 vCPUs (Intel Xeon)."]}}